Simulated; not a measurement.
{"formula": "Zn2V2O7", "space_group": "C2/c", "property": "Seebeck coefficient against doping and temperature", "of": {"carriers": "holes"}, "method": {"name": "Boltzmann equation at a constant relaxation time, on HSE06's bands with spin–orbit coupling, as our own script fitted them to its levels and r²SCAN's", "program": "The DFT code and BoltzTraP2 26.3.1", "known_error": "In our only tests with gaps over 1 eV in r²SCAN, on three oxides and TiCoSb, whose gaps reach 2.2 eV, it fell short of all 14 measured coefficients, typically by a third. Our checks add no k-points between the lines that a note describes, so a value can occasionally be off by several times what they show, above all where many bands cross near an edge, as in a supercell."}, "notes": ["Each mass is that of one parabolic band with as many holes and the same conductivity or Seebeck coefficient.", "The values without an axis are for grains of all orientations side by side. In so low a symmetry the axes are the conductivity's principal ones, which are found anew at each doping and temperature.", "While one sign of carrier conducts, the coefficient depends on how the relaxation time changes with energy, and not on its length. The second set of values has scattering in proportion to the density of states, which in doped crystals missed measurements by more, nearly always falling short, and sometimes had the wrong sign.", "The highest power factor is sought among the dopings of 10¹⁷ to 10²¹ per cm³ that give the coefficient the carriers' own sign, and leave the Fermi level within 0.5 eV of the gap.", "Doping only moves the Fermi level in the static crystal's bands, which is crude at 10²¹ per cm³. Phonon drag and polarons are left out, and whether the crystal can be so doped or so heated isn't calculated.", "The remaining notes are on the crystal's structure and ground state.", "In our tests on thirteen oxides of pentavalent V, the gap in r²SCAN was from 13% narrower than the measured one to 30% wider, and more often wider."], "values": {"net_doping_per_cm3": [1e+18, 1e+19, 1e+20, 1e+21], "seebeck_coefficient_microvolt_per_K": {"300 K": [636, 438, 244, 86], "600 K": [716, 518, 320, 131], "900 K": [756, 557, 359, 164]}, "seebeck_coefficient_with_scattering_by_density_of_states_microvolt_per_K": {"300 K": [588, 390, 196, 45], "600 K": [666, 468, 271, 90], "900 K": [711, 513, 315, 122]}, "seebeck_coefficient_by_axis_microvolt_per_K": {"best conducting": {"300 K": [636, 438, 244, 86], "600 K": [714, 516, 319, 128], "900 K": [750, 552, 354, 157]}, "second": {"300 K": [618, 419, 223, 51], "600 K": [686, 488, 290, 169], "900 K": [799, 601, 402, 204]}, "third": {"300 K": [681, 483, 289, 125], "600 K": [763, 565, 367, 102], "900 K": [735, 536, 339, 150]}}, "conductivity_over_relaxation_time_1e18_per_ohm_m_s": {"300 K": [0.014, 0.14, 1.3, 12], "600 K": [0.011, 0.11, 1.1, 9.6], "900 K": [0.0087, 0.086, 0.85, 7.4]}, "conductivity_over_relaxation_time_by_axis_1e18_per_ohm_m_s": {"best conducting": {"300 K": [0.029, 0.29, 2.9, 25], "600 K": [0.024, 0.24, 2.3, 20], "900 K": [0.018, 0.18, 1.8, 15]}, "second": {"300 K": [0.0084, 0.084, 0.81, 5.2], "600 K": [0.0056, 0.056, 0.54, 4.6], "900 K": [0.0041, 0.041, 0.41, 4.0]}, "third": {"300 K": [0.0035, 0.035, 0.37, 4.8], "600 K": [0.0043, 0.043, 0.43, 3.9], "900 K": [0.0038, 0.038, 0.37, 2.9]}}, "fermi_level_below_the_valence_band_top_eV": {"300 K": [-0.13, -0.07, 0.0, 0.1], "600 K": [-0.32, -0.2, -0.07, 0.08], "900 K": [-0.53, -0.35, -0.17, 0.03]}, "conductivity_mass_in_electron_masses": {"300 K": [2.1, 2.1, 2.1, 2.4], "600 K": [2.5, 2.5, 2.5, 2.9], "900 K": [3.3, 3.3, 3.3, 3.8]}, "seebeck_mass_in_electron_masses": {"300 K": [3.0, 3.0, 3.0, 3.0], "600 K": [2.8, 2.8, 2.8, 2.5], "900 K": [2.5, 2.5, 2.5, 2.3]}, "highest_power_factor_over_relaxation_time_1e10_W_per_m_K2_s": {"300 K": 10, "600 K": 18, "900 K": 21}, "doping_at_that_power_factor_per_cm3": {"300 K": 4e+20, "600 K": 6e+20, "900 K": 7e+20}, "seebeck_coefficient_at_that_power_factor_microvolt_per_K": {"300 K": 144, "600 K": 177, "900 K": 190}, "gap_of_these_bands_eV": 4.04}, "structure": {"cell": {"a": 7.47, "b": 8.262, "c": 10.1, "beta": 111.62}, "sites": [["Zn", "8f", 0.1773, 0.0744, 0.4791], ["V", "8f", 0.2436, 0.255, 0.7936], ["O", "4e", 0, 0.6879, 0.25], ["O", "8f", 0.1108, 0.096, 0.105], ["O", "8f", 0.2156, 0.2703, 0.3618], ["O", "8f", 0.2169, 0.4163, 0.1143]], "relaxed_in": "r²SCAN", "starting_structure": "a calculated one from the Materials Project"}, "ground_state": {"method": "r²SCAN", "program": "dft", "energy_above_hull_meV_per_atom": 0, "magnetic_order": "none"}, "notes_on_the_results": {"notes": ["The bands are r²SCAN's, corrected by a fit to HSE06's own levels at 36 k-points. Near the edges the fit misses a point that is left out of it by about 5 meV, on average.", "The bands have a gap of 4.04 eV, against a gap of 2.80 eV in r²SCAN with spin–orbit coupling.", "Within 0.3 eV of their top, the valence bands have maxima at Γ (one valley).", "The sums count the calculated bands' states within 1.2 eV of the band edges, with BoltzTraP2's limit on the Fermi function's argument (fd._FD_XMAX) set to 60. For the second set, our script finds the mean squared velocity at each energy in bins of 0.005 meV, on up to eight randomly shifted k-meshes.", "BoltzTraP2 interpolated the bands from 632 k-points that symmetry leaves distinct, and misses further points near the edges by about 1 meV. The crystal's lattice planes lie up to 9.4 Å apart, so each k-point near a band edge was put on a line of 12 across the zone, at right angles to those planes. As a check, the sums were repeated with lines of half as many, and with a Fourier series that is smoother from one line to the next, each time with other random shifts. That changes the given tables of Seebeck coefficients and conductivities by 2% or less, with a coefficient's size taken as at least 86 μV/K and at most 500."]}, "run_times": {"this_property": ["r²SCAN+SOC single point with band energies, 11 runs (22 atoms, 30 k-points): from 15 s (bands at 6 k-points) to 2.1 min (bands at 78 k-points) on 16 vCPUs, summing to 11 min.", "Gaussian-process model of a hybrid's correction to the bands, 3 runs: 3 s each on 4 vCPUs (AMD EPYC), summing to 9 s.", "HSE06+SOC single point with band energies, 3 runs (22 atoms, 12 k-points, light settings): from 91 s (bands at 9 k-points) to 2.0 min (bands at 12 k-points) on 32 vCPUs (AMD EPYC), summing to 5.2 min.", "BoltzTraP2, band interpolation and Boltzmann transport, 3 runs (22 atoms, 18 bands): from 23 s to 28 s (both of those: 632 irreducible k-points) on 4 vCPUs (AMD EPYC), summing to 77 s.", "BoltzTraP2, band interpolation and search for valleys (22 atoms, 18 bands, 246 irreducible k-points): 2 s on 4 vCPUs (AMD EPYC).", "Together these used 5.8 vCPU-hours."]}}